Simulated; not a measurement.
{"formula": "SnSb4Te7", "space_group": "P-3m1", "property": "electric field gradients and quadrupole couplings", "method": {"name": "r²SCAN+rVV10", "program": "dft", "known_error": "These runs use's own PAW data, which differ from the ground state's."}, "notes": ["The gradients are for atoms at rest. Vzz is the tensor's principal value of largest size. A coupling is the size of eQVzz/h, for the isotope's tabulated quadrupole moment Q (Stone, IAEA, INDC(NDS)-0833, 2021). A site's number counts its element's sites in the structure's order.", "Spin–orbit coupling is left out, which can move the gradients at and beside Sn, Sb and Te. In our tests it moved some heavy elements' by next to nothing, and Bi's in Bi₂Se₃ by over half.", "The remaining notes are on the crystal's structure and ground state.", "The ground state's two gaps alone don't show whether spin–orbit coupling has inverted the bands.", "Without spin–orbit coupling, a narrow gap in r²SCAN+rVV10 of a compound of Sb, Te, Hg or Tl can be too wide as well as too narrow.", "With spin–orbit coupling a gap in r²SCAN+rVV10 is usually too narrow, unless the bands are inverted, so it needn't be nearer the real one than the gap without."], "caution": "Some of these results are doubtful; see the notes after them.", "structure": {"cell": {"a": 4.316, "c": 24.254}, "sites": [["Sn", "1a", 0, 0, 0], ["Sb", "2d", "1/3", "2/3", 0.1598], ["Sb", "2d", "1/3", "2/3", 0.4191], ["Te", "1b", 0, 0, 0.5], ["Te", "2c", 0, 0, 0.2286], ["Te", "2d", "1/3", "2/3", 0.6505], ["Te", "2d", "1/3", "2/3", 0.9221]], "relaxed_in": "r²SCAN+rVV10", "starting_structure": "a calculated one from the Alexandria database"}, "values": {"sites": {"Sn": {"Vzz_1e21_V_per_m2": 0.39, "asymmetry": 0.0}, "Sb1": {"Vzz_1e21_V_per_m2": -0.097, "asymmetry": 0.0, "Vzz_axis": "along c", "isotope": "121Sb", "quadrupole_coupling_size_MHz": 1.27, "highest_NQR_line_MHz": 0.38}, "Sb2": {"Vzz_1e21_V_per_m2": 0.55, "asymmetry": 0.0, "Vzz_axis": "along c", "isotope": "121Sb", "quadrupole_coupling_size_MHz": 7.28, "highest_NQR_line_MHz": 2.18}, "Te1": {"Vzz_1e21_V_per_m2": 10.5, "asymmetry": 0.0}, "Te2": {"Vzz_1e21_V_per_m2": -5.49, "asymmetry": 0.0}, "Te3": {"Vzz_1e21_V_per_m2": -4.49, "asymmetry": 0.0}, "Te4": {"Vzz_1e21_V_per_m2": 9.48, "asymmetry": 0.0}}}, "ground_state": {"method": "r²SCAN+rVV10", "program": "dft", "energy_above_hull_meV_per_atom": 0, "magnetic_order": "none"}, "notes_on_the_results": {"notes": ["At Sb2, a coarser mesh of k-points changes the gradient by 13%.", "By Löwdin's projections in the DFT code, Sb1's p orbital along the axis of Vzz holds 0.92 electrons, and the two across it 0.92 each on average; Sb2's p orbital along the axis of Vzz holds 0.92 electrons, and the two across it 0.92 each on average. These counts move charge from anions to cations, so they compare only between sites with like neighbours, and to about 0.03 electron. In our tests an imbalance of under 0.2 electron followed the gradient poorly.", "The remaining notes are on the crystal's structure and ground state.", "Learned potentials relaxed some other structures of this formula and put them higher, and DFT didn't calculate them, so one may still be lower."]}, "run_times": {"this_property": ["r²SCAN+rVV10 single point with electric field gradients (12 atoms, 576 k-points): 55 s on 4 vCPUs (Intel Xeon).", "r²SCAN+rVV10 single point with electric field gradients on a coarser k-mesh as a check (12 atoms, 288 k-points): 63 s on 4 vCPUs (Intel Xeon).", "r²SCAN+rVV10 single point (12 atoms, 144 k-points): 40 s on 4 vCPUs (AMD EPYC).", "Together these used 11 vCPU-minutes."]}}